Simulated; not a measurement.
{"formula": "Sr2NiPt4Ga3", "space_group": "P-4m2", "property": "plasma frequency and Fermi velocity", "method": {"name": "r²SCAN", "program": "The DFT code and BoltzTraP2 26.3.1", "known_error": "In our tests on 28 metals, its plasma frequencies missed the measured ones by 13% in the median and were mostly too high, most of all in the magnets Fe and FeSn, at 1.7 and 2.6 times the measured."}, "notes": ["BoltzTraP2 interpolated the bands from 276 irreducible k-points. The sums over the Fermi surface are at 300 K, without spin–orbit coupling. The plasma frequency is Drude's, unscreened. All electrons are taken to have one mean free path λ, which isn't calculated. Correlations that make electrons heavier are left out.", "These are the figures of the magnetic order that is given, and can change much with that order."], "caution": "The crystal's structure or ground state is in some doubt; see the notes after the results.", "values": {"plasma_frequency_eV": 3.2, "rms_fermi_velocity_1e5_m_per_s": 3.97, "resistivity_times_mean_free_path_1e-16_ohm_m2": 21.4, "lowest_plasma_frequency_eV": 2.72, "highest_plasma_frequency_eV": 3.42, "resistivity_times_mean_free_path_along_best_axis_1e-16_ohm_m2": 18.7, "resistivity_times_mean_free_path_along_worst_axis_1e-16_ohm_m2": 29.8, "spin_polarisation_of_current_percent": 33}, "structure": {"cell": {"a": 4.214, "c": 10.698}, "sites": [["Sr", "2g", 0, 0.5, 0.2425], ["Ni", "1a", 0, 0, 0], ["Pt", "1c", 0.5, 0.5, 0.5], ["Pt", "1d", 0, 0, 0.5], ["Pt", "2g", 0, 0.5, 0.8677], ["Ga", "1b", 0.5, 0.5, 0], ["Ga", "2g", 0, 0.5, 0.6335]], "relaxed_in": "r²SCAN", "starting_structure": "a calculated one from the Alexandria database"}, "ground_state": {"method": "r²SCAN", "program": "dft", "energy_above_hull_meV_per_atom": 54, "magnetic_order": "ferromagnetic", "kind_of_order_is_decided_in_this_method": false}, "notes_on_the_results": {"notes": ["The plasma frequency is 3.42 eV in the ab plane and 2.72 along c, with a root mean square of 3.20.", "The resistivity times λ is 18.7 × 10⁻¹⁶ Ω m² in the ab plane and 29.8 along c, with a harmonic mean of 21.4.", "The mean plasma frequency is 2.61 eV for the majority spin and 1.86 eV for the minority spin, which add in squares. In these sums the two spins have 0.21 and 0.26 states per eV and atom, with root-mean-square velocities of 4.82 and 3.11 × 10⁵ m/s. With one relaxation time, the current's spin polarisation is 33%, in favour of the majority spin.", "The remaining notes are on the crystal's structure and ground state.", "The magnetic order is undecided, since the lowest states are too close to rank with confidence. DFT often gives a metal weak moments that the real one lacks, so this one's may not be real."]}, "run_times": {"this_property": ["r²SCAN single point with band energies, 5 runs (10 atoms, 576 k-points, spin-polarised): from 23 s (bands at 50 k-points) to 75 s (bands at 320 k-points) on 16 vCPUs (AMD EPYC), summing to 4.3 min.", "BoltzTraP2, band interpolation and Boltzmann transport, 3 runs (10 atoms, 19 bands): from 9 s (50 irreducible k-points) to 10 s (276 irreducible k-points) on 4 vCPUs (AMD EPYC), summing to 29 s.", "Together these used 71 vCPU-minutes."]}}